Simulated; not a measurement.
{"pair": "S–Ar", "atomic_numbers": [16, 18], "series": ["Short-range repulsion between S and another atom", "Short-range repulsion between Ar and another atom"], "about": "The energy of two neutral atoms as they're pushed together, over that of the separate atoms in the same method. It sets how an ion scatters and slows in plasma etching, sputtering and implantation. Each value is that of the lowest electronic state found with the nuclei at rest. A real collision can be too fast to stay in that state, and can eject electrons, and in a solid the neighbours change the last few eV.", "method": "All-electron calculations in PySCF, spin-unrestricted, with scalar relativity (spin-free X2C), Gaussian nuclei, density fitting and no spin–orbit coupling. The basis is Dyall's uncontracted all-electron triple-zeta one, to which we added even-tempered diffuse functions, and d and f functions in its gaps. It has no counterpoise correction. Of the functionals, r²SCAN is the main one, and only ωB97M-V has a term for dispersion.", "search": "At each distance r²SCAN searched the spins and the numbers of filled σ, π, δ and φ orbitals, in the like double-zeta basis, with real orbitals and the symmetry C2v. It moved one electron at a time, tried the neighbouring distances' configurations and orbitals, and tried opposite spins on the two atoms. The other methods ranked up to twelve of its configurations within 2 eV of its lowest, in that basis. Its own lowest few and each of theirs were then run in the triple-zeta basis, where each method gives its lowest. They all start from r²SCAN's orbitals, so they can miss a state that it puts higher or lacks, as where Hartree–Fock would part the two spins further, or slide into another of the same symmetry. No solution's stability was tested, so one may be a saddle point, and too high. For each free atom, up to eight within 2 eV were run in every method. A d-block atom was also run from every high-spin filling of its s and d orbitals, and of their hybrids. Under about 100 eV, Hartree–Fock then made a like search of its own for the pair, and gives the lower of its two results. MP2 and CCSD(T) weren't run on that search's states.", "correlated_methods": "CCSD(T) is unrestricted MP2 in the triple-zeta basis, plus the difference between CCSD(T) and MP2 in the double-zeta one, without its highest empty orbitals. For the pair it's the lowest over the configurations that are lowest in r²SCAN, ωB97M-V or MP2. A run with an amplitude over 0.6 has broken down, and isn't counted, for the pair or for an atom. CCSD(T) also needs the same Hartree–Fock determinant in both bases. So under 100 eV it isn't given where a jump in the difference between their MP2 correlation energies suggests otherwise, as at about 0.2% of points. MP2 and CCSD(T) correlate all 34 electrons.", "formulas": "ZBL, Kr–C and Molière aren't calculations of this pair. They're the general screened Coulomb formulas that simulators of sputtering and implantation use, with the last two on Firsov's screening length, as in SDTrimSP's manual (Mutzke et al., report IPP 2019-02).", "numerical_checks": "A sample of 89 pairs was searched again, about twice as widely. Atoms with open d shells are the hardest to search, and there is one such atom in 39 of those pairs, and two in 14. Of the sample's 1845 distances, the second search was over 0.05 eV lower at 5 (at worst by 0.08 eV, for Mg–La at 2.2 Å, or 4% of its energy of 2.11 eV), and the first at 4 (at worst by 0.12 eV, for Br–Zr at 2 Å, or 7.1% of its energy of -1.67 eV). At 24 test geometries of 12 pairs, a much finer grid, exact integrals on the same density, and dropping fewer nearly dependent functions each moved r²SCAN's repulsion by at most 0.004 eV, and at most 0.7%.", "lab_check": "This sort of pair hasn't been checked against measurements, which we have only for pairs of noble gases. Pairs of noble gases missed our check against 26 curves of 14 pairs, which were fitted to the scattering of fast beams between 1954 and 1974, and mostly come from one review (Leonas, Sov. Phys. Usp. 15, 266 (1973)). At the middles of those curves, from 0.4 to 78 eV, r²SCAN's closest approach is off by a mean 5.4% (the mark was 5%, the signed mean is +3.7% and the worst 13%), CCSD(T)'s by 5.4% and the ZBL formula's by 9.7%. In its changes between pairs, of a mean 0.61 Å, r²SCAN is off by 21% (the mark was a third), with the right sign in 219 of the 222 over 0.1 Å.", "doubts": ["Some of these results are doubtful; see the notes after them."], "free_atoms_in_r²SCAN": {"S": {"spin": 2, "highest_filled_level_eV": -6.39}, "Ar": {"spin": 0, "highest_filled_level_eV": -10.71}}, "energies_eV": [{"distance_Å": 0.15, "r²SCAN": 10224.8, "LDA": 10208.0, "PBE0": 10223.1, "ωB97M-V": 10227.9, "Hartree–Fock": 10236.4, "MP2": 10227.1, "CCSD(T)": 10228.1, "ZBL": 9860.6, "Kr–C": 10129.1, "Molière": 9710.7}, {"distance_Å": 0.2, "r²SCAN": 5875.0, "LDA": 5860.6, "PBE0": 5873.1, "ωB97M-V": 5877.1, "Hartree–Fock": 5883.0, "MP2": 5875.2, "CCSD(T)": 5876.1, "ZBL": 5703.0, "Kr–C": 5926.1, "Molière": 5713.8}, {"distance_Å": 0.25, "r²SCAN": 3717.4, "LDA": 3704.0, "PBE0": 3715.3, "ωB97M-V": 3718.8, "Hartree–Fock": 3724.3, "MP2": 3717.2, "CCSD(T)": 3718.0, "ZBL": 3580.1, "Kr–C": 3779.1, "Molière": 3690.2}, {"distance_Å": 0.3, "r²SCAN": 2558.8, "LDA": 2546.0, "PBE0": 2556.7, "ωB97M-V": 2559.8, "Hartree–Fock": 2565.9, "MP2": 2559.1, "CCSD(T)": 2560.1, "ZBL": 2374.4, "Kr–C": 2548.2, "Molière": 2539.9}, {"distance_Å": 0.35, "r²SCAN": 1818.6, "LDA": 1807.8, "PBE0": 1817.6, "ωB97M-V": 1819.6, "Hartree–Fock": 1828.6, "MP2": 1819.8, "CCSD(T)": 1821.1, "ZBL": 1639.8, "Kr–C": 1786.8, "Molière": 1829.8}, {"distance_Å": 0.4, "r²SCAN": 1289.4, "LDA": 1280.5, "PBE0": 1288.5, "ωB97M-V": 1290.0, "Hartree–Fock": 1296.7, "MP2": 1289.7, "CCSD(T)": 1290.6, "ZBL": 1168.8, "Kr–C": 1290.3, "Molière": 1363.2}, {"distance_Å": 0.45, "r²SCAN": 939.1, "LDA": 931.6, "PBE0": 938.4, "ωB97M-V": 939.6, "Hartree–Fock": 945.1, "MP2": 939.0, "CCSD(T)": 939.7, "ZBL": 854.6, "Kr–C": 953.5, "Molière": 1041.3}, {"distance_Å": 0.5, "r²SCAN": 704.4, "LDA": 698.0, "PBE0": 703.9, "ωB97M-V": 704.8, "Hartree–Fock": 709.7, "MP2": 704.2, "CCSD(T)": 704.7, "ZBL": 638.2, "Kr–C": 718.1, "Molière": 810.6}, {"distance_Å": 0.6, "r²SCAN": 428.4, "LDA": 423.2, "PBE0": 428.0, "ωB97M-V": 428.6, "Hartree–Fock": 433.0, "MP2": 428.2, "CCSD(T)": 428.4, "ZBL": 374.3, "Kr–C": 426.3, "Molière": 511.6}, {"distance_Å": 0.7, "r²SCAN": 281.8, "LDA": 278.1, "PBE0": 281.8, "ωB97M-V": 282.8, "Hartree–Fock": 285.9, "MP2": 282.5, "CCSD(T)": 282.8, "ZBL": 231.1, "Kr–C": 265.6, "Molière": 335.1}, {"distance_Å": 0.8, "r²SCAN": 191.5, "LDA": 188.4, "PBE0": 191.5, "ωB97M-V": 192.5, "Hartree–Fock": 195.5, "MP2": 192.4, "CCSD(T)": 192.6, "ZBL": 148.2, "Kr–C": 171.7, "Molière": 225.0}, {"distance_Å": 0.9, "r²SCAN": 127.9, "LDA": 124.8, "PBE0": 127.7, "ωB97M-V": 128.3, "Hartree–Fock": 132.4, "MP2": 127.8, "CCSD(T)": 128.3, "ZBL": 97.94, "Kr–C": 114.4, "Molière": 153.8}, {"distance_Å": 1.0, "r²SCAN": 82.13, "LDA": 79.48, "PBE0": 81.96, "ωB97M-V": 82.42, "Hartree–Fock": 86.05, "MP2": 82.07, "CCSD(T)": 82.53, "ZBL": 66.26, "Kr–C": 78.0, "Molière": 106.5}, {"distance_Å": 1.1, "r²SCAN": 52.03, "LDA": 49.81, "PBE0": 51.91, "ωB97M-V": 52.27, "Hartree–Fock": 55.41, "MP2": 52.06, "CCSD(T)": 52.47, "ZBL": 45.72, "Kr–C": 54.19, "Molière": 74.53}, {"distance_Å": 1.2, "r²SCAN": 32.87, "LDA": 30.99, "PBE0": 32.78, "ωB97M-V": 33.07, "Hartree–Fock": 35.81, "MP2": 32.96, "CCSD(T)": 33.33, "ZBL": 32.08, "Kr–C": 38.22, "Molière": 52.6}, {"distance_Å": 1.3, "r²SCAN": 20.8, "LDA": 19.18, "PBE0": 20.73, "ωB97M-V": 20.95, "Hartree–Fock": 23.39, "MP2": 20.93, "CCSD(T)": 21.24, "ZBL": 22.85, "Kr–C": 27.29, "Molière": 37.39}, {"distance_Å": 1.4, "r²SCAN": 13.23, "LDA": 11.8, "PBE0": 13.17, "ωB97M-V": 13.34, "Hartree–Fock": 15.54, "MP2": 13.37, "CCSD(T)": 13.63, "ZBL": 16.49, "Kr–C": 19.67, "Molière": 26.73}, {"distance_Å": 1.5, "r²SCAN": 8.504, "LDA": 7.203, "PBE0": 8.44, "ωB97M-V": 8.553, "Hartree–Fock": 10.59, "MP2": 8.64, "CCSD(T)": 8.857, "ZBL": 12.06, "Kr–C": 14.29, "Molière": 19.21}, {"distance_Å": 1.6, "r²SCAN": 5.562, "LDA": 4.361, "PBE0": 5.496, "ωB97M-V": 5.557, "Hartree–Fock": 7.463, "MP2": 5.69, "CCSD(T)": 5.865, "ZBL": 8.913, "Kr–C": 10.46, "Molière": 13.87}, {"distance_Å": 1.8, "r²SCAN": 2.65, "LDA": 1.583, "PBE0": 2.579, "ωB97M-V": 2.536, "Hartree–Fock": 4.263, "MP2": 2.754, "CCSD(T)": 2.842, "ZBL": 5.028, "Kr–C": 5.683, "Molière": 7.311}, {"distance_Å": 2.0, "r²SCAN": 1.64, "LDA": 0.672, "PBE0": 1.566, "ωB97M-V": 1.427, "Hartree–Fock": 3.005, "MP2": 1.714, "CCSD(T)": 1.713, "ZBL": 2.943, "Kr–C": 3.139, "Molière": 3.902}, {"distance_Å": 2.2, "r²SCAN": 1.389, "LDA": 0.513, "PBE0": 1.313, "ωB97M-V": 1.092, "Hartree–Fock": 2.209, "MP2": 1.428, "CCSD(T)": 1.34, "ZBL": 1.777, "Kr–C": 1.754, "Molière": 2.103}, {"distance_Å": 2.4, "r²SCAN": 0.715, "LDA": 0.319, "PBE0": 0.732, "ωB97M-V": 0.783, "Hartree–Fock": 1.231, "MP2": 0.826, "CCSD(T)": 0.852, "ZBL": 1.102, "Kr–C": 0.99, "Molière": 1.143}, {"distance_Å": 2.6, "r²SCAN": 0.337, "LDA": 0.051, "PBE0": 0.358, "ωB97M-V": 0.373, "Hartree–Fock": 0.675, "MP2": 0.401, "CCSD(T)": 0.418, "ZBL": 0.699, "Kr–C": 0.562, "Molière": 0.626}, {"distance_Å": 2.8, "r²SCAN": 0.146, "LDA": -0.054, "PBE0": 0.169, "ωB97M-V": 0.162, "Hartree–Fock": 0.364, "MP2": 0.18, "CCSD(T)": 0.19, "ZBL": 0.45, "Kr–C": 0.322, "Molière": 0.345}, {"distance_Å": 3.0, "r²SCAN": 0.053, "LDA": -0.083, "PBE0": 0.074, "ωB97M-V": 0.059, "Hartree–Fock": 0.194, "MP2": 0.069, "CCSD(T)": 0.075, "ZBL": 0.295, "Kr–C": 0.185, "Molière": 0.191}, {"distance_Å": 3.25, "r²SCAN": 0.005, "LDA": -0.077, "PBE0": 0.022, "ωB97M-V": 0.005, "Hartree–Fock": 0.087, "MP2": 0.008, "CCSD(T)": 0.012, "ZBL": 0.176, "Kr–C": 0.093, "Molière": 0.092}], "closest_approach": {"about": "The turning point of a head-on collision with that energy in the centre-of-mass frame, by interpolating each method's energies.", "values": [{"energy_eV": 1, "distance_Å": {"r²SCAN": 2.313, "LDA": 1.893, "PBE0": 2.308, "ωB97M-V": 2.261, "Hartree–Fock": 2.47, "MP2": 2.34, "CCSD(T)": 2.339, "ZBL": 2.442, "Kr–C": 2.396, "Molière": 2.444}, "formulas'_errors_in_%_of_r²SCAN's_distance": {"ZBL": 5.6, "Kr–C": 3.6, "Molière": 5.7}, "of_the_methods_but_Hartree–Fock": {"spread_in_%_of_r²SCAN's_distance": 19.3, "against_ZBL": "all stop the atoms closer together"}}, {"energy_eV": 3, "distance_Å": {"r²SCAN": 1.761, "LDA": 1.672, "PBE0": 1.754, "ωB97M-V": 1.752, "Hartree–Fock": 2.001, "MP2": 1.772, "CCSD(T)": 1.782, "ZBL": 1.993, "Kr–C": 2.015, "Molière": 2.085}, "formulas'_errors_in_%_of_r²SCAN's_distance": {"ZBL": 13.2, "Kr–C": 14.5, "Molière": 18.4}, "of_the_methods_but_Hartree–Fock": {"spread_in_%_of_r²SCAN's_distance": 6.3, "against_ZBL": "all stop the atoms closer together"}}, {"energy_eV": 10, "distance_Å": {"r²SCAN": 1.463, "LDA": 1.434, "PBE0": 1.462, "ωB97M-V": 1.465, "Hartree–Fock": 1.516, "MP2": 1.466, "CCSD(T)": 1.471, "ZBL": 1.561, "Kr–C": 1.614, "Molière": 1.702}, "formulas'_errors_in_%_of_r²SCAN's_distance": {"ZBL": 6.7, "Kr–C": 10.4, "Molière": 16.3}, "of_the_methods_but_Hartree–Fock": {"spread_in_%_of_r²SCAN's_distance": 2.6, "against_ZBL": "all stop the atoms closer together"}}, {"energy_eV": 30, "distance_Å": {"r²SCAN": 1.22, "LDA": 1.207, "PBE0": 1.219, "ωB97M-V": 1.221, "Hartree–Fock": 1.241, "MP2": 1.221, "CCSD(T)": 1.223, "ZBL": 1.219, "Kr–C": 1.272, "Molière": 1.365}, "formulas'_errors_in_%_of_r²SCAN's_distance": {"ZBL": 0.0, "Kr–C": 4.2, "Molière": 11.9}, "of_the_methods_but_Hartree–Fock": {"spread_in_%_of_r²SCAN's_distance": 1.3, "against_ZBL": "they disagree on the sign"}}, {"energy_eV": 100, "distance_Å": {"r²SCAN": 0.956, "LDA": 0.95, "PBE0": 0.956, "ωB97M-V": 0.957, "Hartree–Fock": 0.966, "MP2": 0.956, "CCSD(T)": 0.957, "ZBL": 0.895, "Kr–C": 0.934, "Molière": 1.017}, "formulas'_errors_in_%_of_r²SCAN's_distance": {"ZBL": -6.4, "Kr–C": -2.3, "Molière": 6.4}, "of_the_methods_but_Hartree–Fock": {"spread_in_%_of_r²SCAN's_distance": 0.8, "against_ZBL": "all stop the atoms farther apart"}}, {"energy_eV": 300, "distance_Å": {"r²SCAN": 0.684, "LDA": 0.681, "PBE0": 0.684, "ωB97M-V": 0.685, "Hartree–Fock": 0.688, "MP2": 0.685, "CCSD(T)": 0.685, "ZBL": 0.645, "Kr–C": 0.673, "Molière": 0.727}, "formulas'_errors_in_%_of_r²SCAN's_distance": {"ZBL": -5.8, "Kr–C": -1.6, "Molière": 6.3}, "of_the_methods_but_Hartree–Fock": {"spread_in_%_of_r²SCAN's_distance": 0.6, "against_ZBL": "all stop the atoms farther apart"}}, {"energy_eV": 1000, "distance_Å": {"r²SCAN": 0.4397, "LDA": 0.4384, "PBE0": 0.4396, "ωB97M-V": 0.4398, "Hartree–Fock": 0.4407, "MP2": 0.4397, "CCSD(T)": 0.4398, "ZBL": 0.4244, "Kr–C": 0.4419, "Molière": 0.4578}, "formulas'_errors_in_%_of_r²SCAN's_distance": {"ZBL": -3.5, "Kr–C": 0.5, "Molière": 4.1}, "of_the_methods_but_Hartree–Fock": {"spread_in_%_of_r²SCAN's_distance": 0.3, "against_ZBL": "all stop the atoms farther apart"}}, {"energy_eV": 3000, "distance_Å": {"r²SCAN": 0.2779, "LDA": 0.2773, "PBE0": 0.2778, "ωB97M-V": 0.2779, "Hartree–Fock": 0.2782, "MP2": 0.2779, "CCSD(T)": 0.2779, "ZBL": 0.2708, "Kr–C": 0.2786, "Molière": 0.2768}, "formulas'_errors_in_%_of_r²SCAN's_distance": {"ZBL": -2.5, "Kr–C": 0.3, "Molière": -0.4}, "of_the_methods_but_Hartree–Fock": {"spread_in_%_of_r²SCAN's_distance": 0.2, "against_ZBL": "all stop the atoms farther apart"}}]}, "momentum_transfer_cross_section": {"about": "The classical scattering integral of 1 − cos θ over the impact area, at that energy in the centre-of-mass frame, by our own quadrature. A calculated curve counts only where it's positive, so the pair's attraction is left out. The nuclear stopping is the energy that the moving atom loses to one at rest, integrated over the impact area, and so is that area times half its loss in a head-on collision. It's for the elements' mean masses, and leaves out electronic stopping.", "values": [{"energy_eV": 100, "area_Å²": {"r²SCAN": 3.35, "LDA": 3.31, "PBE0": 3.35, "ωB97M-V": 3.36, "Hartree–Fock": 3.41, "MP2": 3.35, "CCSD(T)": 3.36, "ZBL": 3.07, "Kr–C": 3.35, "Molière": 3.95}, "formulas'_errors_in_%_of_r²SCAN's_area": {"ZBL": -8.4, "Kr–C": 0.1, "Molière": 17.8}, "nuclear_stopping": {"S on Ar": {"energy_in_the_laboratory_eV": 180, "eV_Å²": {"r²SCAN": 298.0, "ZBL": 273.0}}, "Ar on S": {"energy_in_the_laboratory_eV": 225, "eV_Å²": {"r²SCAN": 372.0, "ZBL": 340.0}}}}, {"energy_eV": 300, "area_Å²": {"r²SCAN": 1.93, "LDA": 1.91, "PBE0": 1.93, "ωB97M-V": 1.93, "Hartree–Fock": 1.95, "MP2": 1.93, "CCSD(T)": 1.93, "ZBL": 1.66, "Kr–C": 1.81, "Molière": 2.14}, "formulas'_errors_in_%_of_r²SCAN's_area": {"ZBL": -14.0, "Kr–C": -6.1, "Molière": 11.1}, "nuclear_stopping": {"S on Ar": {"energy_in_the_laboratory_eV": 541, "eV_Å²": {"r²SCAN": 514.0, "ZBL": 442.0}}, "Ar on S": {"energy_in_the_laboratory_eV": 674, "eV_Å²": {"r²SCAN": 641.0, "ZBL": 551.0}}}}, {"energy_eV": 1000, "area_Å²": {"r²SCAN": 0.827, "LDA": 0.822, "PBE0": 0.827, "ωB97M-V": 0.828, "Hartree–Fock": 0.832, "MP2": 0.827, "CCSD(T)": 0.827, "ZBL": 0.757, "Kr–C": 0.824, "Molière": 0.924}, "formulas'_errors_in_%_of_r²SCAN's_area": {"ZBL": -8.5, "Kr–C": -0.4, "Molière": 11.7}, "nuclear_stopping": {"S on Ar": {"energy_in_the_laboratory_eV": 1803, "eV_Å²": {"r²SCAN": 737.0, "ZBL": 674.0}}, "Ar on S": {"energy_in_the_laboratory_eV": 2246, "eV_Å²": {"r²SCAN": 918.0, "ZBL": 840.0}}}}, {"energy_eV": 3000, "area_Å²": {"r²SCAN": 0.355, "LDA": 0.354, "PBE0": 0.355, "ωB97M-V": 0.355, "Hartree–Fock": 0.357, "MP2": 0.355, "CCSD(T)": 0.356, "ZBL": 0.329, "Kr–C": 0.353, "Molière": 0.365}, "formulas'_errors_in_%_of_r²SCAN's_area": {"ZBL": -7.3, "Kr–C": -0.5, "Molière": 2.6}, "nuclear_stopping": {"S on Ar": {"energy_in_the_laboratory_eV": 5408, "eV_Å²": {"r²SCAN": 949.0, "ZBL": 880.0}}, "Ar on S": {"energy_in_the_laboratory_eV": 6738, "eV_Å²": {"r²SCAN": 1180.0, "ZBL": 1100.0}}}}]}, "electronic_states": {"about": "In r²SCAN. The screening is the energy as a share of the bare nuclei's repulsion. The spin is the excess of electrons with one spin over those with the other, or 2S. Where S² is well over S(S + 1), the determinant mixes several spin states, and its spin needn't be the true ground state's. Other methods' spins are given where their lowest configuration's differs. A dipole is positive if the second atom's end is. The next configuration's energy is over the lowest's, and is given only where one that was run lies within 1 eV. It has to differ in its numbers of σ, π, δ or φ electrons, or of doubly filled orbitals.", "values": [{"distance_Å": 0.15, "screening": 0.37, "electrons": "17 σ, 13 π, 4 δ", "spin": 2, "S²": 2.0, "highest_filled_level_eV": -3.77, "dipole_D": -0.62, "spin_in_other_methods": {"LDA": 0, "ωB97M-V": 0, "CCSD(T)": 0}, "next_configuration_eV": 0.26, "starts_tried": 11}, {"distance_Å": 0.2, "screening": 0.283, "electrons": "17 σ, 13 π, 4 δ", "spin": 2, "S²": 2.0, "highest_filled_level_eV": -3.26, "dipole_D": -0.59, "spin_in_other_methods": {"LDA": 0, "ωB97M-V": 0, "CCSD(T)": 0}, "next_configuration_eV": 0.21, "starts_tried": 13}, {"distance_Å": 0.25, "screening": 0.224, "electrons": "17 σ, 13 π, 4 δ", "spin": 2, "S²": 2.0, "highest_filled_level_eV": -3.08, "dipole_D": -0.18, "spin_in_other_methods": {"LDA": 0, "ωB97M-V": 0, "CCSD(T)": 0}, "next_configuration_eV": 0.26, "starts_tried": 13}, {"distance_Å": 0.3, "screening": 0.185, "electrons": "17 σ, 13 π, 4 δ", "spin": 2, "S²": 2.0, "highest_filled_level_eV": -2.92, "dipole_D": 0.22, "next_configuration_eV": 0.56, "starts_tried": 13}, {"distance_Å": 0.35, "screening": 0.153, "electrons": "18 σ, 12 π, 4 δ", "spin": 0, "S²": 0.0, "highest_filled_level_eV": -8.13, "dipole_D": 0.57, "starts_tried": 7}, {"distance_Å": 0.4, "screening": 0.124, "electrons": "18 σ, 12 π, 4 δ", "spin": 0, "S²": 0.0, "highest_filled_level_eV": -8.04, "dipole_D": 0.43, "starts_tried": 7}, {"distance_Å": 0.45, "screening": 0.102, "electrons": "18 σ, 12 π, 4 δ", "spin": 0, "S²": 0.0, "highest_filled_level_eV": -6.97, "dipole_D": 0.4, "starts_tried": 5}, {"distance_Å": 0.5, "screening": 0.0849, "electrons": "18 σ, 12 π, 4 δ", "spin": 0, "S²": 0.0, "highest_filled_level_eV": -5.8, "dipole_D": 0.42, "starts_tried": 6}, {"distance_Å": 0.6, "screening": 0.062, "electrons": "18 σ, 12 π, 4 δ", "spin": 0, "S²": 0.0, "highest_filled_level_eV": -3.6, "dipole_D": 0.63, "starts_tried": 14}, {"distance_Å": 0.7, "screening": 0.0476, "electrons": "18 σ, 14 π, 2 δ", "spin": 4, "S²": 6.01, "highest_filled_level_eV": -3.76, "dipole_D": 2.15, "spin_in_other_methods": {"ωB97M-V": 2}, "next_configuration_eV": 0.43, "starts_tried": 18}, {"distance_Å": 0.8, "screening": 0.0369, "electrons": "18 σ, 14 π, 2 δ", "spin": 4, "S²": 6.01, "highest_filled_level_eV": -3.32, "dipole_D": 1.57, "starts_tried": 19}, {"distance_Å": 0.9, "screening": 0.0278, "electrons": "18 σ, 16 π", "spin": 0, "S²": 0.0, "highest_filled_level_eV": -3.75, "dipole_D": 1.73, "starts_tried": 15}, {"distance_Å": 1.0, "screening": 0.0198, "electrons": "18 σ, 16 π", "spin": 0, "S²": 0.0, "highest_filled_level_eV": -3.92, "dipole_D": 1.91, "starts_tried": 9}, {"distance_Å": 1.1, "screening": 0.0138, "electrons": "18 σ, 16 π", "spin": 0, "S²": 0.0, "highest_filled_level_eV": -4.19, "dipole_D": 2.14, "starts_tried": 5}, {"distance_Å": 1.2, "screening": 0.00951, "electrons": "18 σ, 16 π", "spin": 0, "S²": 0.0, "highest_filled_level_eV": -4.48, "dipole_D": 2.38, "starts_tried": 5}, {"distance_Å": 1.3, "screening": 0.00652, "electrons": "18 σ, 16 π", "spin": 0, "S²": 0.0, "highest_filled_level_eV": -4.76, "dipole_D": 2.62, "starts_tried": 5}, {"distance_Å": 1.4, "screening": 0.00447, "electrons": "18 σ, 16 π", "spin": 0, "S²": 0.0, "highest_filled_level_eV": -5.02, "dipole_D": 2.84, "starts_tried": 5}, {"distance_Å": 1.5, "screening": 0.00308, "electrons": "18 σ, 16 π", "spin": 0, "S²": 0.0, "highest_filled_level_eV": -5.22, "dipole_D": 3.01, "starts_tried": 5}, {"distance_Å": 1.6, "screening": 0.00215, "electrons": "18 σ, 16 π", "spin": 0, "S²": 0.0, "highest_filled_level_eV": -5.39, "dipole_D": 3.13, "starts_tried": 5}, {"distance_Å": 1.8, "screening": 0.00115, "electrons": "18 σ, 16 π", "spin": 0, "S²": 0.0, "highest_filled_level_eV": -5.63, "dipole_D": 3.16, "starts_tried": 7}, {"distance_Å": 2.0, "screening": 0.000791, "electrons": "18 σ, 16 π", "spin": 0, "S²": 0.0, "highest_filled_level_eV": -5.81, "dipole_D": 2.97, "starts_tried": 7}, {"distance_Å": 2.2, "screening": 0.000737, "electrons": "18 σ, 16 π", "spin": 0, "S²": 0.0, "highest_filled_level_eV": -6.0, "dipole_D": 2.63, "spin_in_other_methods": {"Hartree–Fock": 2}, "next_configuration_eV": 0.05, "starts_tried": 9}, {"distance_Å": 2.4, "screening": 0.000414, "electrons": "19 σ, 15 π", "spin": 2, "S²": 2.01, "highest_filled_level_eV": -5.99, "dipole_D": 1.27, "next_configuration_eV": 0.71, "starts_tried": 11}, {"distance_Å": 2.6, "screening": 0.000211, "electrons": "19 σ, 15 π", "spin": 2, "S²": 2.01, "highest_filled_level_eV": -6.11, "dipole_D": 0.89, "next_configuration_eV": 0.64, "starts_tried": 11}, {"distance_Å": 2.8, "screening": 9.84e-05, "electrons": "19 σ, 15 π", "spin": 2, "S²": 2.01, "highest_filled_level_eV": -6.21, "dipole_D": 0.6, "next_configuration_eV": 0.37, "starts_tried": 11}, {"distance_Å": 3.0, "screening": 3.83e-05, "electrons": "19 σ, 15 π", "spin": 2, "S²": 2.01, "highest_filled_level_eV": -6.28, "dipole_D": 0.39, "next_configuration_eV": 0.21, "starts_tried": 11}, {"distance_Å": 3.25, "screening": 3.99e-06, "electrons": "19 σ, 15 π", "spin": 2, "S²": 2.01, "highest_filled_level_eV": -6.33, "dipole_D": 0.23, "next_configuration_eV": 0.1, "starts_tried": 11}]}, "convergence_with_the_basis": [{"distance_Å": 0.3, "r²SCAN_eV": {"double_zeta": 2582.6, "triple_zeta": 2558.8, "quadruple_zeta": 2557.1}, "triple_over_quadruple_in_%": 0.1}, {"distance_Å": 0.7, "r²SCAN_eV": {"double_zeta": 285.8, "triple_zeta": 281.8, "quadruple_zeta": 281.6}, "triple_over_quadruple_in_%": 0.1}, {"distance_Å": 1.2, "r²SCAN_eV": {"double_zeta": 33.7, "triple_zeta": 32.87, "quadruple_zeta": 32.82}, "triple_over_quadruple_in_%": 0.1}, {"distance_Å": 1.8, "r²SCAN_eV": {"double_zeta": 2.831, "triple_zeta": 2.65, "quadruple_zeta": 2.628}, "triple_over_quadruple_in_%": 0.8}], "against_VASP": {"about": "How close VASP's PAW files can come. These are other runs than those above: r²SCAN without spin and with Fermi smearing of 0.3 eV, for the pair and its atoms, so that both codes treat spin and occupations alike. The values are free energies. VASP had its PBE-made files, a cubic box of 11 Å and the stated cutoff. Its error is against PySCF with all electrons, and includes those of its frozen cores, its overlapping spheres, its cutoff and its box, and that of PySCF's basis. The box's reached 3.5% in tests with Cs, at 3 eV. VASP's error is given as a percentage only where the all-electron repulsion is over 3 eV. A null is a run that didn't converge or finish, as VASP's may not where its spheres overlap far.", "values": [{"distance_Å": 0.7, "all_electrons_eV": 281.8, "VASP_eV": {"S and Ar at 400 eV": 311.5, "S_h and Ar_GW at 900 eV": 281.9}, "error_in_%": {"S and Ar at 400 eV": 10.5, "S_h and Ar_GW at 900 eV": 0.0}}, {"distance_Å": 0.8, "all_electrons_eV": 192.1, "VASP_eV": {"S and Ar at 400 eV": 212.3, "S_h and Ar_GW at 900 eV": 193.1}, "error_in_%": {"S and Ar at 400 eV": 10.5, "S_h and Ar_GW at 900 eV": 0.5}}, {"distance_Å": 0.9, "all_electrons_eV": 127.5, "VASP_eV": {"S and Ar at 400 eV": 135.1, "S_h and Ar_GW at 900 eV": 127.1}, "error_in_%": {"S and Ar at 400 eV": 6.0, "S_h and Ar_GW at 900 eV": -0.3}}, {"distance_Å": 1.0, "all_electrons_eV": 81.74, "VASP_eV": {"S and Ar at 400 eV": 82.99, "S_h and Ar_GW at 900 eV": 81.06}, "error_in_%": {"S and Ar at 400 eV": 1.5, "S_h and Ar_GW at 900 eV": -0.8}}, {"distance_Å": 1.1, "all_electrons_eV": 51.64, "VASP_eV": {"S and Ar at 400 eV": 50.66, "S_h and Ar_GW at 900 eV": 50.99}, "error_in_%": {"S and Ar at 400 eV": -1.9, "S_h and Ar_GW at 900 eV": -1.3}}, {"distance_Å": 1.2, "all_electrons_eV": 32.48, "VASP_eV": {"S and Ar at 400 eV": 31.22, "S_h and Ar_GW at 900 eV": 32.01}, "error_in_%": {"S and Ar at 400 eV": -3.9, "S_h and Ar_GW at 900 eV": -1.4}}, {"distance_Å": 1.3, "all_electrons_eV": 20.41, "VASP_eV": {"S and Ar at 400 eV": 19.51, "S_h and Ar_GW at 900 eV": 20.12}, "error_in_%": {"S and Ar at 400 eV": -4.4, "S_h and Ar_GW at 900 eV": -1.4}}, {"distance_Å": 1.4, "all_electrons_eV": 12.85, "VASP_eV": {"S and Ar at 400 eV": 12.32, "S_h and Ar_GW at 900 eV": 12.66}, "error_in_%": {"S and Ar at 400 eV": -4.1, "S_h and Ar_GW at 900 eV": -1.4}}, {"distance_Å": 1.5, "all_electrons_eV": 8.117, "VASP_eV": {"S and Ar at 400 eV": 7.826, "S_h and Ar_GW at 900 eV": 8.004}, "error_in_%": {"S and Ar at 400 eV": -3.6, "S_h and Ar_GW at 900 eV": -1.4}}, {"distance_Å": 1.6, "all_electrons_eV": 5.176, "VASP_eV": {"S and Ar at 400 eV": 5.003, "S_h and Ar_GW at 900 eV": 5.107}, "error_in_%": {"S and Ar at 400 eV": -3.3, "S_h and Ar_GW at 900 eV": -1.3}}, {"distance_Å": 1.8, "all_electrons_eV": 2.26, "VASP_eV": {"S and Ar at 400 eV": 2.183, "S_h and Ar_GW at 900 eV": 2.233}}, {"distance_Å": 2.0, "all_electrons_eV": 1.208, "VASP_eV": {"S and Ar at 400 eV": 1.175, "S_h and Ar_GW at 900 eV": 1.193}}]}, "notes_on_the_results": {"doubts": ["At 0.15, 0.2, 0.25 Å a coupled-cluster amplitude is over 0.25, so one determinant describes the pair poorly, and MP2 and CCSD(T) are less sure there."]}, "run_times": ["a free atom's levels in PySCF, in r²SCAN and then Hartree–Fock, to choose its frozen core, 2 runs (1 atoms): 3 s each on 16 vCPUs (AMD EPYC).", "all-electron runs of a free atom in PySCF: a search of its configurations in r²SCAN, and then LDA, PBE0, ωB97M-V, Hartree–Fock, MP2 and CCSD(T), 2 runs (1 atoms): 14 to 21 s each on 16 vCPUs (AMD EPYC).", "all-electron runs of the pair at each distance in PySCF: a search of its configurations in r²SCAN, and then LDA, PBE0, ωB97M-V, Hartree–Fock, MP2 and CCSD(T) (2 atoms): 1,223 s on 16 vCPUs (AMD EPYC).", "a search of the pair's configurations, in all-electron Hartree–Fock in PySCF (2 atoms): 69 s on 16 vCPUs (Intel Xeon).", "all-electron r²SCAN single points without spin in PySCF, of the pair and its atoms (2 atoms): 27 s on 16 vCPUs (AMD EPYC)."]}